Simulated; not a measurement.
{"defect": "interstitial O", "place": "1.4 Å from the electrode's outer plane at interface 2", "stack": "monoclinic HfO₂(010) between Mo(110) electrodes", "series": ["Interstitial O, in a stack of monoclinic HfO₂(010) between Mo(110) electrodes, by its depth", "Interstitial O at the interface, for monoclinic HfO₂ between electrodes, by the electrode", "Interstitials at interface 2, in a stack of monoclinic HfO₂(010) between Mo(110) electrodes, by the element"], "model": "The clean cell has 243 atoms and an area of 107 Å², with sides of 10.6 and 10.2 Å. It repeats the electrode and the oxide with no vacuum, so it's a shorted capacitor with two interfaces, whose outer planes of metal are 21.0 Å apart. The electrode is 5 atomic planes of bcc Mo(110). It's strained by +2.5% and −1.0% in the plane, to fit the oxide, which has r²SCAN's lattice. The oxide has its exact formula, with no further oxygen for the electrode. From interface 1 to 2, its planes of 8 cations have 8, 16, 16, 16, 16, 16, 16 and 8 O atoms before, between and after them. The learned potential PET-MAD annealed its faces from 2200 K, with springs that kept the electrode whole and the layers from mixing. r²SCAN took the lowest of 3 such stacks, tried 14 local disturbances on it (none of the last round lowered it by over 0.06 eV), and relaxed its atoms and period. It is one model, and a real interface has many structures.", "method": "Plane-wave PAW DFT, with waves that fade out about a cutoff of 510 eV and end at 561, a shifted 2×2×1 k-mesh and 0.2 eV of Gaussian smearing, extrapolated to none. The meta-GGA r²SCAN relaxed all the atoms. The screened hybrid HSE06, the meta-GGA LAK and the GGA PBEsol are single points on its structures. Each functional's last run had a search for lower electronic states, and a free spin unless a note says otherwise. A hybrid gives the oxide the widest gap of these, and is the least suited to the metal. The learned potential PET-MAD tried it in 14 voids of this region, and relaxed 26 more starts around the best. r²SCAN relaxed 6 of the resulting forms. Before r²SCAN's lowest form was chosen, another learned potential relaxed 64 distortions of the best so far, and r²SCAN relaxed 3 of the new forms that it gave. The lattice is the clean stack's. Every formation energy includes r²SCAN's step to a 4×4×1 mesh, which is −0.04 eV. The oxide's band edges are its bulk's in the same functional, lined up by the potential at its inner atoms. The cell is neutral, so any charge on the defect comes from the electrodes, whose Fermi level sets it. Every value is for this cell's 9.4 × 10¹³ defects per cm², with no correction to a lone defect. Inside the oxide that density favours smaller charges, lowers a positive defect's levels and raises a negative one's. No value has vibrations or temperature.", "known_errors": "Against 10 measured barriers for electrons, in stacks with stoichiometric interfaces, HSE06 was 1.34 eV off on average (42% of their size), mostly too low. That failed our check, as it did no better between like cases than predicting no change. Against 8 measured barriers for electrons, in stacks with oxidised interfaces, HSE06 was 0.80 eV off on average (25% of their size), mostly too low. That failed our check, as it did no better between like cases than predicting no change. A defect's shift of the barrier had the measured sign in 9 of 9 cases in HSE06, as a median over sites, though 7 of those medians were under 0.1 eV. No formation energy or size of a shift was checked. Where this model's barriers differ from a real gate's, a defect inside the oxide can take another charge there, and its energy differs by about its charge times that. In r²SCAN, doubling the cell's area (at one k-point) lowered the formation energies of charged defects inside the oxide by 0.07 to 0.21 eV in HfO₂ (four cases, averaging 3.5% of their mean size) and by 0.4 to 0.5 eV in SiO₂ (three, 23%). It moved two in amorphous Al₂O₃ by −0.1 and +0.7 eV, the second of which had rebuilt the small cell's glass, and two at an interface by up to 0.06 eV. A harder search, from other random starts, agreed within 0.02 eV in 22 of 23 sampled cases, and lowered one O vacancy in a glass by 1.4 eV (23%). Both used only PET-MAD. Further starts from another learned potential lowered 5 of 50 cases by over 0.1 eV, by a median of 0.4 eV (19%) and up to 4.8, and the method says whether this case had those. No search annealed, so a lower form can still be missed, above all in a glass.", "conventions": "A formation energy exchanges atoms with O₂ molecules. Edges and peaks count from the Fermi level, and the near atoms' places from the defect, with z rising through the oxide from interface 1 to 2. The barrier runs from the Fermi level to the oxide's conduction edge. The bands' shift fades towards a far electrode because the two are shorted. The barrier's shift follows that of the bands back to the nearer interface, and a positive one raises the electrode's effective work function. A peak is one in the density of Kohn–Sham states on the oxide's atoms near the defect, between −5 and +2.8 eV, and isn't a charge transition level. An orbital of both spins that lay wholly on those atoms would count as two states.", "formation_energy_eV": {"HSE06": -4.72, "LAK": -4.93, "r²SCAN": -4.92, "PBEsol": -4.64}, "electron_barrier_of_the_clean_interface_eV": {"HSE06": 1.5, "LAK": 1.28, "r²SCAN": 1.14, "PBEsol": 0.9}, "shift_of_that_barrier_eV": {"HSE06": 0.11, "LAK": 0.1, "r²SCAN": 0.09, "PBEsol": 0.07}, "agreement_of_the_functionals": {"formation_energy": "the same sign in all, with a spread of 0.29 eV, or 6% of its mean size", "shift_of_the_barrier": "the same sign in all, with a spread of 0.04 eV, or 43% of its mean size"}, "relaxed_structure": {"r²SCAN": {"bonds_angstrom": {"O244": {"Hf230": 2.15, "Mo6": 2.19, "Mo3": 2.21, "Mo7": 2.27, "Hf233": 2.3}}, "new_bonds_between_host_atoms_angstrom": {"Hf230–O243": 2.22}, "broken_bonds_angstrom": {"Mo4–O243": 3.3, "Hf228–O243": 3.55}, "largest_move_of_a_host_atom_angstrom": {"within 5 Å": 1.14, "beyond": 0.12}, "near_atoms_angstrom": {"O244": [0.0, 0.0, 0.0], "Hf230": [-1.46, -0.58, -1.48], "Mo6": [-0.99, -1.21, 1.54], "Mo3": [1.61, -0.5, 1.44], "Mo7": [-0.95, 1.63, 1.25], "Hf233": [1.13, 1.67, -1.11], "O221": [-0.03, 0.7, -2.51], "O243": [-2.44, 0.99, -0.27], "O238": [-1.36, -2.33, -0.29], "O242": [2.68, 0.72, 0.01], "O236": [-0.48, 2.93, -0.46], "O227": [2.1, -1.66, -1.99], "O214": [-0.52, -1.72, -2.98], "Mo12": [2.14, 2.23, 1.63], "Mo21": [0.48, 0.54, 3.6], "Mo2": [1.48, -3.11, 1.61], "O217": [2.63, 0.71, -2.66]}}}, "other_minima_without_the_electronic_search": {"r²SCAN": [{"eV_higher": 0.29, "bonded_to": "three Mo and two Hf"}, {"eV_higher": 0.4, "bonded_to": "two Hf and two Mo"}, {"eV_higher": 0.48, "bonded_to": "three Hf and two Mo"}, {"eV_higher": 0.67, "bonded_to": "three Mo and one Hf"}]}, "electrons": {"HSE06": {"oxide_edges_nearest_the_defect_in_the_clean_stack_eV": {"valence": -4.18, "conduction": 1.5}, "those_edges_as_the_layer_of_defects_shifts_them_eV": {"valence": -4.13, "conduction": 1.56}, "peaks_that_it_adds_in_that_gap": "none found", "bader_electrons_gained_by_the_electrode": -0.89, "bader_charges": {"O244": -1.35, "Hf230": 2.73, "Mo6": 0.4, "Mo3": 0.42, "Mo7": 0.61, "Hf233": 2.59}, "their_changes_from_the_clean_stack": {"Hf230": 0.28, "Mo6": 0.41, "Mo3": 0.25, "Mo7": 0.32, "Hf233": 0.12}, "spin_on_the_near_atoms_muB": 0.0, "shift_of_the_oxide's_bands_eV_by_distance_from_that_interface": {"5 Å": 0.07, "8 Å": 0.07, "11 Å": 0.06, "14 Å": 0.04, "17 Å": 0.02}}, "LAK": {"oxide_edges_nearest_the_defect_in_the_clean_stack_eV": {"valence": -3.53, "conduction": 1.28}, "those_edges_as_the_layer_of_defects_shifts_them_eV": {"valence": -3.48, "conduction": 1.33}, "peaks_that_it_adds_in_that_gap": "none found", "bader_electrons_gained_by_the_electrode": -0.9, "bader_charges": {"O244": -1.36, "Hf230": 2.74, "Mo6": 0.39, "Mo3": 0.41, "Mo7": 0.6, "Hf233": 2.59}, "their_changes_from_the_clean_stack": {"Hf230": 0.3, "Mo6": 0.41, "Mo3": 0.23, "Mo7": 0.33, "Hf233": 0.12}, "spin_on_the_near_atoms_muB": 0.0, "shift_of_the_oxide's_bands_eV_by_distance_from_that_interface": {"5 Å": 0.06, "8 Å": 0.07, "11 Å": 0.05, "14 Å": 0.03, "17 Å": 0.02}}, "r²SCAN": {"oxide_edges_nearest_the_defect_in_the_clean_stack_eV": {"valence": -3.44, "conduction": 1.14}, "those_edges_as_the_layer_of_defects_shifts_them_eV": {"valence": -3.4, "conduction": 1.18}, "peaks_that_it_adds_in_that_gap": "none found", "bader_electrons_gained_by_the_electrode": -0.86, "bader_charges": {"O244": -1.33, "Hf230": 2.69, "Mo6": 0.4, "Mo3": 0.42, "Mo7": 0.61, "Hf233": 2.53}, "their_changes_from_the_clean_stack": {"Hf230": 0.29, "Mo6": 0.39, "Mo3": 0.24, "Mo7": 0.32, "Hf233": 0.13}, "spin_on_the_near_atoms_muB": 0.0, "shift_of_the_oxide's_bands_eV_by_distance_from_that_interface": {"5 Å": 0.05, "8 Å": 0.06, "11 Å": 0.05, "14 Å": 0.03, "17 Å": 0.02}}, "PBEsol": {"oxide_edges_nearest_the_defect_in_the_clean_stack_eV": {"valence": -3.08, "conduction": 0.9}, "those_edges_as_the_layer_of_defects_shifts_them_eV": {"valence": -3.04, "conduction": 0.93}, "peaks_that_it_adds_in_that_gap": "none found", "bader_electrons_gained_by_the_electrode": -0.79, "bader_charges": {"O244": -1.27, "Hf230": 2.57, "Mo6": 0.39, "Mo3": 0.42, "Mo7": 0.6, "Hf233": 2.41}, "their_changes_from_the_clean_stack": {"Hf230": 0.29, "Mo6": 0.36, "Mo3": 0.24, "Mo7": 0.3, "Hf233": 0.13}, "spin_on_the_near_atoms_muB": 0.0, "shift_of_the_oxide's_bands_eV_by_distance_from_that_interface": {"5 Å": 0.04, "8 Å": 0.05, "11 Å": 0.04, "14 Å": 0.03, "17 Å": 0.02}}}, "run_times": ["survey of an interstitial's places with the learned potential PET-MAD (244 atoms): 165 s on 16 vCPUs (AMD EPYC).", "search of the defect's forms with the learned potential PET-MAD (244 atoms): 276 s on 16 vCPUs (AMD EPYC).", "relaxation with r²SCAN, 10 runs (243 to 244 atoms): 127 to 1,139 s each on 16 vCPUs (AMD EPYC).", "single point with r²SCAN, 4 runs (243 to 244 atoms): 264 to 1,257 s each on 32 vCPUs (AMD EPYC).", "relaxations with a learned potential, and not DFT (244 atoms): 11 s on one shared H100.", "single point with HSE06, 2 runs (243 to 244 atoms): 222 to 257 s each on one H200.", "single point with LAK, 2 runs (243 to 244 atoms): 887 to 1,595 s each on 32 vCPUs (AMD EPYC).", "single point with PBEsol, 2 runs (243 to 244 atoms): 430 to 911 s each on 32 vCPUs (AMD EPYC)."]}